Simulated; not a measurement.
{"material": "YGe on β-Ga₂O₃(010)", "family": "contacts to zinc oxide and gallium oxide", "design": {"semiconductor": "beta-Ga2O3", "face": "(010)", "contact": "YGe"}, "name": "YGe on β-Ga₂O₃(010)", "semiconductor": "beta-Ga2O3", "semiconductor_face": "(010)", "contact": "YGe", "contact_structure": "CrB type", "contact_space_group": "Cmcm", "spin": "none, so any magnetic order is left out", "terminating_element": null, "segregated_element": null, "method": "Periodic cells of alternating semiconductor and contact, each with two interfaces and its own orientation of the contact, which takes the strain. The learned potential PET-MAD chose each cell's endings and arrangement. The DFT code then relaxed all but the semiconductor's middle in r²SCAN (PAW, 480 eV). A barrier joins r²SCAN's Fermi level to the bulk's HSE06 band edges through the electrostatic potential in that middle. It and the interface energy are means of the cell's two interfaces. The interface energy is against the bulk semiconductor and the strained contact, whose strain energy is the learned potential's, at the chemical potentials given, which are in the middle of any range that is left free, and against the pure element for any added atoms. That with no reservoir has each cell at the potentials that favour it least, of those that the two crystals allow. A relaxation has settled once its forces are under 0.12 eV/Å and the next step promises under 0.03 eV, or once they are under 0.35 eV/Å and two steps have gained under 0.03 eV.", "check_against_measurements": {"summary": "This method failed its comparison with measurements on such contacts. Against published electron barriers of 28 contacts on ZnO and β-Ga₂O₃, it was 0.57 eV off (root mean square), and 0.28 eV too low on average. The difference between two contacts was 0.75 eV off, which is worse than the 0.25 eV of predicting none, as it makes barriers vary with the metal far more than measured ones do. Compounds and interface energies are unchecked. That comparison came before the search was made to favour stoichiometric faces, and a rerun of most of its cases was still worse than predicting none. The calculated gaps of ZnO and β-Ga₂O₃ are only 2.50 and 4.19 eV, against a measured 3.35 (as quoted in Allen's thesis, University of Canterbury, 2008) and 4.88 (as quoted by Mock et al., Physical Review B 96, 245205, 2017), so hole barriers are probably too low. So these values are this method's, and aren't known to be a real contact's.", "properties": {}}, "notes": ["every interface is clean and at 0 K; the search lets the outer 3 to 4 Å of each crystal mix, which for a reactive metal can take up most or all of the contact, as that may be only 11 Å thick", "the search is short and can miss the lowest arrangement, and the barriers have no image lowering or band bending", "the k-mesh is shifted to leave out the zone's centre, so states at a band's very edge aren't sampled; a negative barrier means that the Fermi level lies in the band, and its size is rough", "in choosing the cells, any more or less O than a stoichiometric face has was priced at whichever end of the semiconductor's range of chemical potentials favours it least"], "caution": "Some of these results are doubtful; see the notes after them.", "electron_barrier_eV": 0.62, "hole_barrier_eV": 3.57, "hse06_band_gap_eV": 4.19, "interface_energy_J_per_m2": -1.31, "interface_energy_with_no_reservoir_J_per_m2": -0.04, "values_are": "means over the cells", "cells_without_a_result": 0, "barrier_standard_error_eV": 0.54, "barrier_standard_error_is": "from the difference between a cell's two interfaces", "chemical_potentials_against_the_elements_eV": {"Ga": -2.61, "O": -1.74, "Y": -1.0, "Ge": -1.0}, "cells": [{"contact_face": "(111)", "contact_strains_percent": [6.4, 0.2], "area_angstrom2": 69.1, "formula": "Ga58Ge17O91Y21", "electron_barrier_eV": 0.62, "hole_barrier_eV": 3.57, "interface_energy_J_per_m2": -1.31, "rough_electron_barriers_at_the_semiconductors_upper_and_lower_faces_from_the_field_in_its_middle_eV": [0.07, 1.16], "k_mesh": [6, 2, 1], "largest_force_eV_per_angstrom": 0.112, "relaxation_settled": true, "thickest_mixed_layer_angstrom": 1.7, "contact_atoms": 38, "contact_atoms_over_3.6_angstrom_from_the_semiconductors": 21, "structure_from_the_learned_potential": {"lattice_angstrom": [[5.808, 0.0, 0.0], [2.884, 11.902, 0.0], [-0.511, 4.704, 37.143]], "species": ["Y", "Y", "Ge", "Ge", "Ge", "Ge", "Y", "Y", "Y", "Ga", "O", "O", "Ga", "Ga", "O", "Y", "O", "O", "Y", "O", "O", "O", "Ga", "O", "O", "Ga", "Ga", "O", "O", "Ga", "O", "O", "Ga", "O", "O", "Ga", "O", "O", "Ga", "Ga", "Ga", "Ga", "Ga", "Ga", "O", "O", "O", "O", "O", "O", "Ga", "Ga", "Ga", "Ga", "O", "O", "O", "O", "O", "O", "Ga", "Ga", "Ga", "Ga", "O", "O", "O", "O", "O", "O", "Ga", "Ga", "Ga", "Ga", "O", "O", "O", "O", "O", "O", "Ga", "Ga", "Ga", "Ga", "O", "O", "O", "O", "O", "O", "Ga", "Ga", "Ga", "Ga", "O", "O", "O", "O", "O", "O", "Ga", "Ga", "Ga", "Ga", "O", "O", "O", "O", "O", "O", "Ga", "Ga", "Ga", "Ga", "O", "O", "O", "O", "O", "O", "Ga", "Ga", "Ga", "Ga", "O", "O", "O", "O", "O", "O", "Ga", "Ga", "O", "O", "O", "Ga", "O", "O", "Ga", "O", "Ga", "Ga", "O", "O", "O", "Ga", "O", "O", "O", "Ga", "Ga", "O", "Ga", "O", "O", "Y", "O", "O", "O", "O", "Y", "Ga", "Y", "Y", "Ge", "Ge", "Ge", "Ge", "Ge", "Y", "Y", "Y", "Y", "Ge", "Ge", "Ge", "Ge", "Y", "Y", "Y", "Y", "Ge", "Ge", "Ge", "Ge", "Y", "Y"], "cartesian_positions_angstrom": [[3.951, 4.778, -15.635], [5.371, 10.656, -15.376], [2.844, 1.911, -15.33], [4.172, 7.805, -15.257], [1.142, 0.805, -13.709], [2.616, 6.572, -13.54], [1.343, 3.89, -13.343], [4.149, 1.838, -12.609], [5.525, 7.762, -12.505], [5.082, 10.821, -12.475], [2.641, 3.115, -11.823], [5.649, 3.234, -11.698], [5.502, 5.15, -11.153], [2.85, 6.867, -11.023], [4.443, 0.501, -10.817], [7.826, 10.182, -10.824], [4.173, 11.361, -10.772], [7.108, 7.989, -10.808], [1.238, 1.73, -10.788], [4.346, 8.007, -10.657], [2.848, 5.887, -9.347], [5.799, 5.771, -9.326], [5.761, 7.788, -9.24], [6.088, 9.836, -9.182], [2.792, 2.238, -9.157], [4.347, 1.192, -9.084], [4.498, 10.701, -9.039], [5.928, 2.085, -8.962], [2.876, 9.894, -8.916], [2.924, 4.104, -8.851], [4.564, 7.797, -7.708], [7.127, 7.933, -7.712], [2.917, 7.006, -7.729], [4.296, 0.066, -7.64], [4.438, 11.886, -7.625], [5.787, 4.955, -7.674], [4.211, 4.024, -7.538], [1.546, 3.936, -7.557], [7.332, 9.982, -7.575], [1.318, 1.902, -7.496], [4.332, 10.831, -6.071], [4.322, 1.066, -6.07], [2.97, 4.114, -5.988], [5.7, 7.809, -6.076], [2.725, 9.945, -6.08], [5.926, 1.962, -6.043], [5.906, 9.806, -6.157], [2.753, 2.089, -6.116], [2.864, 6.032, -6.142], [5.86, 5.897, -6.102], [5.802, 4.873, -4.557], [2.89, 7.029, -4.557], [7.328, 10.013, -4.557], [1.364, 1.888, -4.557], [4.192, 3.996, -4.557], [4.5, 7.906, -4.557], [1.58, 3.888, -4.557], [7.111, 8.013, -4.557], [4.309, 0.045, -4.557], [4.382, 11.857, -4.557], [4.339, 10.824, -3.038], [4.352, 1.078, -3.038], [2.982, 4.062, -3.038], [5.709, 7.839, -3.038], [2.729, 9.947, -3.038], [5.962, 1.955, -3.038], [5.926, 9.839, -3.038], [2.766, 2.062, -3.038], [2.847, 5.996, -3.038], [5.844, 5.906, -3.038], [5.802, 4.873, -1.519], [2.89, 7.029, -1.519], [7.328, 10.013, -1.519], [1.364, 1.888, -1.519], [4.192, 3.996, -1.519], [4.5, 7.906, -1.519], [1.58, 3.888, -1.519], [7.111, 8.013, -1.519], [4.309, 0.045, -1.519], [4.382, 11.857, -1.519], [4.339, 10.824, 0.0], [4.352, 1.078, 0.0], [2.982, 4.062, 0.0], [5.709, 7.839, 0.0], [2.729, 9.947, 0.0], [5.962, 1.955, 0.0], [5.926, 9.839, 0.0], [2.766, 2.062, 0.0], [2.847, 5.996, 0.0], [5.844, 5.906, 0.0], [5.802, 4.873, 1.519], [2.89, 7.029, 1.519], [7.328, 10.013, 1.519], [1.364, 1.888, 1.519], [4.192, 3.996, 1.519], [4.5, 7.906, 1.519], [1.58, 3.888, 1.519], [7.111, 8.013, 1.519], [4.309, 0.045, 1.519], [4.382, 11.857, 1.519], [4.339, 10.824, 3.038], [4.352, 1.078, 3.038], [2.982, 4.062, 3.038], [5.709, 7.839, 3.038], [2.729, 9.947, 3.038], [5.962, 1.955, 3.038], [5.926, 9.839, 3.038], [2.766, 2.062, 3.038], [2.847, 5.996, 3.038], [5.844, 5.906, 3.038], [5.802, 4.873, 4.557], [2.89, 7.029, 4.557], [7.328, 10.013, 4.557], [1.364, 1.888, 4.557], [4.192, 3.996, 4.557], [4.5, 7.906, 4.557], [1.58, 3.888, 4.557], [7.111, 8.013, 4.557], [4.309, 0.045, 4.557], [4.382, 11.857, 4.557], [4.352, 10.828, 6.068], [4.335, 1.04, 6.117], [2.986, 4.056, 6.031], [5.73, 7.821, 6.009], [2.732, 9.974, 6.081], [5.937, 1.944, 6.09], [5.938, 9.845, 6.105], [2.762, 2.058, 6.124], [2.843, 5.983, 6.083], [5.841, 5.884, 6.113], [1.327, 1.859, 7.565], [7.347, 10.061, 7.58], [7.151, 8.025, 7.562], [4.492, 7.91, 7.538], [1.544, 3.848, 7.585], [2.902, 7.017, 7.596], [4.413, 11.861, 7.613], [4.188, 3.984, 7.629], [5.788, 4.881, 7.672], [4.326, 0.092, 7.731], [5.761, 7.809, 8.894], [2.872, 4.072, 8.976], [2.784, 9.878, 9.04], [5.888, 9.748, 9.098], [2.922, 6.019, 9.128], [4.357, 10.801, 9.118], [5.939, 5.942, 9.16], [6.033, 1.966, 9.191], [2.849, 2.126, 9.272], [4.409, 1.086, 9.324], [1.609, 6.11, 10.488], [1.842, 4.176, 10.604], [1.443, 1.88, 10.63], [4.558, 11.829, 10.635], [6.371, 7.733, 10.8], [7.407, 9.829, 10.881], [4.476, 0.12, 10.896], [3.529, 9.503, 11.816], [2.966, 6.38, 11.878], [4.365, 2.977, 11.856], [4.614, 7.7, 12.26], [4.38, 11.092, 12.398], [2.928, 4.257, 12.516], [4.408, 1.173, 12.801], [1.392, 1.712, 13.206], [6.232, 10.005, 13.672], [6.03, 5.584, 14.039], [4.584, 8.831, 15.217], [3.31, 2.909, 15.431], [1.902, 0.036, 15.433], [3.371, 5.991, 15.492], [7.63, 9.646, 16.052], [6.24, 3.551, 16.026], [6.312, 6.844, 16.228], [4.795, 0.866, 16.25], [4.656, 5.835, 18.07], [6.12, 11.73, 18.104], [3.449, 2.928, 18.321], [4.847, 8.899, 18.184], [1.892, 6.571, 18.84], [0.442, 0.593, 18.89], [6.486, 3.647, 19.089], [7.866, 9.67, 18.974], [4.901, 2.666, 20.911], [6.181, 8.722, 20.804], [6.433, 11.768, 21.08], [5.028, 5.841, 20.965]]}, "structure_relaxed_in_r2scan": {"lattice_angstrom": [[5.808, 0.0, 0.0], [2.884, 11.902, 0.0], [-0.364, 5.003, 37.049]], "species": ["Y", "Y", "Ge", "Ge", "Ge", "Ge", "Y", "Y", "Y", "Ga", "O", "O", "Ga", "Ga", "O", "Y", "O", "O", "Y", "O", "O", "O", "Ga", "O", "O", "Ga", "Ga", "O", "O", "Ga", "O", "O", "Ga", "O", "O", "Ga", "O", "O", "Ga", "Ga", "Ga", "Ga", "Ga", "Ga", "O", "O", "O", "O", "O", "O", "Ga", "Ga", "Ga", "Ga", "O", "O", "O", "O", "O", "O", "Ga", "Ga", "Ga", "Ga", "O", "O", "O", "O", "O", "O", "Ga", "Ga", "Ga", "Ga", "O", "O", "O", "O", "O", "O", "Ga", "Ga", "Ga", "Ga", "O", "O", "O", "O", "O", "O", "Ga", "Ga", "Ga", "Ga", "O", "O", "O", "O", "O", "O", "Ga", "Ga", "Ga", "Ga", "O", "O", "O", "O", "O", "O", "Ga", "Ga", "Ga", "Ga", "O", "O", "O", "O", "O", "O", "Ga", "Ga", "Ga", "Ga", "O", "O", "O", "O", "O", "O", "Ga", "Ga", "O", "O", "O", "Ga", "O", "O", "Ga", "O", "Ga", "Ga", "O", "O", "O", "Ga", "O", "O", "O", "Ga", "Ga", "O", "Ga", "O", "O", "Y", "O", "O", "O", "O", "Y", "Ga", "Y", "Y", "Ge", "Ge", "Ge", "Ge", "Ge", "Y", "Y", "Y", "Y", "Ge", "Ge", "Ge", "Ge", "Y", "Y", "Y", "Y", "Ge", "Ge", "Ge", "Ge", "Y", "Y"], "cartesian_positions_angstrom": [[3.832, 4.62, -15.547], [5.181, 10.428, -15.388], [2.588, 1.845, -15.348], [4.139, 7.516, -15.075], [1.003, 0.578, -13.761], [2.525, 6.424, -13.412], [1.172, 3.773, -13.255], [4.056, 1.628, -12.622], [5.494, 7.486, -12.394], [5.107, 10.717, -12.447], [2.503, 2.841, -11.902], [5.529, 3.025, -11.785], [4.894, 4.787, -10.947], [2.791, 6.861, -10.888], [4.463, 0.404, -10.79], [7.82, 10.093, -10.8], [4.168, 11.225, -10.786], [7.037, 7.968, -10.783], [1.122, 1.587, -10.751], [4.299, 8.017, -10.648], [2.737, 6.042, -9.203], [5.766, 5.856, -9.256], [5.719, 7.762, -9.186], [6.08, 9.805, -9.141], [2.694, 2.059, -9.104], [4.282, 1.133, -9.066], [4.48, 10.638, -9.02], [5.849, 2.052, -8.94], [2.848, 9.861, -8.884], [3.242, 4.13, -9.113], [4.529, 7.894, -7.639], [7.1, 7.983, -7.586], [2.9, 7.049, -7.666], [4.3, 0.023, -7.6], [4.412, 11.861, -7.634], [5.885, 4.933, -7.684], [4.271, 4.034, -7.525], [1.654, 3.93, -7.616], [7.322, 9.974, -7.541], [1.376, 1.945, -7.565], [4.335, 10.845, -6.086], [4.357, 1.077, -6.082], [2.998, 4.104, -6.084], [5.707, 7.81, -6.093], [2.735, 9.952, -6.039], [5.976, 1.935, -6.054], [5.914, 9.836, -6.076], [2.778, 2.072, -6.074], [2.876, 6.034, -6.104], [5.875, 5.896, -6.087], [5.802, 4.873, -4.557], [2.89, 7.029, -4.557], [7.328, 10.013, -4.557], [1.364, 1.888, -4.557], [4.192, 3.996, -4.557], [4.5, 7.906, -4.557], [1.58, 3.888, -4.557], [7.111, 8.013, -4.557], [4.309, 0.045, -4.557], [4.382, 11.857, -4.557], [4.339, 10.824, -3.038], [4.352, 1.078, -3.038], [2.982, 4.062, -3.038], [5.709, 7.839, -3.038], [2.729, 9.947, -3.038], [5.962, 1.955, -3.038], [5.926, 9.839, -3.038], [2.766, 2.062, -3.038], [2.847, 5.996, -3.038], [5.844, 5.906, -3.038], [5.802, 4.873, -1.519], [2.89, 7.029, -1.519], [7.328, 10.013, -1.519], [1.364, 1.888, -1.519], [4.192, 3.996, -1.519], [4.5, 7.906, -1.519], [1.58, 3.888, -1.519], [7.111, 8.013, -1.519], [4.309, 0.045, -1.519], [4.382, 11.857, -1.519], [4.339, 10.824, 0.0], [4.352, 1.078, 0.0], [2.982, 4.062, 0.0], [5.709, 7.839, 0.0], [2.729, 9.947, 0.0], [5.962, 1.955, 0.0], [5.926, 9.839, 0.0], [2.766, 2.062, 0.0], [2.847, 5.996, 0.0], [5.844, 5.906, 0.0], [5.802, 4.873, 1.519], [2.89, 7.029, 1.519], [7.328, 10.013, 1.519], [1.364, 1.888, 1.519], [4.192, 3.996, 1.519], [4.5, 7.906, 1.519], [1.58, 3.888, 1.519], [7.111, 8.013, 1.519], [4.309, 0.045, 1.519], [4.382, 11.857, 1.519], [4.339, 10.824, 3.038], [4.352, 1.078, 3.038], [2.982, 4.062, 3.038], [5.709, 7.839, 3.038], [2.729, 9.947, 3.038], [5.962, 1.955, 3.038], [5.926, 9.839, 3.038], [2.766, 2.062, 3.038], [2.847, 5.996, 3.038], [5.844, 5.906, 3.038], [5.802, 4.873, 4.557], [2.89, 7.029, 4.557], [7.328, 10.013, 4.557], [1.364, 1.888, 4.557], [4.192, 3.996, 4.557], [4.5, 7.906, 4.557], [1.58, 3.888, 4.557], [7.111, 8.013, 4.557], [4.309, 0.045, 4.557], [4.382, 11.857, 4.557], [4.348, 10.828, 6.078], [4.343, 1.038, 6.133], [2.985, 4.048, 6.049], [5.733, 7.82, 6.024], [2.726, 9.978, 6.066], [5.952, 1.928, 6.084], [5.936, 9.847, 6.075], [2.766, 2.051, 6.096], [2.847, 5.98, 6.066], [5.837, 5.879, 6.101], [1.333, 1.85, 7.597], [7.348, 10.054, 7.596], [7.144, 8.006, 7.527], [4.502, 7.886, 7.531], [1.55, 3.854, 7.564], [2.904, 7.012, 7.592], [4.405, 11.85, 7.607], [4.183, 3.996, 7.617], [5.791, 4.877, 7.675], [4.328, 0.084, 7.725], [5.774, 7.8, 8.9], [2.869, 4.065, 8.984], [2.807, 9.831, 9.008], [5.913, 9.74, 9.057], [2.895, 6.011, 9.103], [4.366, 10.78, 9.122], [5.939, 5.93, 9.153], [5.996, 1.977, 9.17], [2.808, 2.109, 9.2], [4.381, 1.083, 9.342], [1.62, 6.096, 10.515], [1.862, 4.168, 10.606], [1.402, 1.902, 10.643], [4.556, 11.835, 10.595], [6.39, 7.734, 10.768], [7.45, 9.804, 10.898], [4.47, 0.076, 10.869], [3.586, 9.502, 11.763], [3.009, 6.368, 11.836], [4.262, 2.87, 11.749], [4.649, 7.683, 12.284], [4.42, 11.114, 12.364], [3.0, 4.256, 12.535], [4.361, 1.127, 12.806], [1.332, 1.676, 13.149], [6.217, 9.992, 13.661], [6.086, 5.603, 13.982], [4.609, 8.79, 15.211], [3.316, 2.856, 15.408], [1.894, 0.081, 15.428], [3.332, 5.931, 15.468], [7.654, 9.689, 16.031], [6.207, 3.555, 15.972], [6.308, 6.886, 16.144], [4.811, 0.857, 16.237], [4.636, 5.872, 17.988], [6.128, 11.759, 18.102], [3.4, 3.019, 18.255], [4.838, 8.951, 18.162], [1.868, 6.659, 18.757], [0.435, 0.697, 18.951], [6.425, 3.801, 19.01], [7.907, 9.784, 18.938], [4.776, 2.866, 20.823], [6.201, 8.777, 20.802], [6.485, 11.872, 21.085], [4.952, 5.918, 20.877]]}}], "notes_on_the_results": {"notes": ["in cell 1 one or more of the contact's atoms have at least four O neighbours, as in their oxide, which the mixed layer's thickness can miss; the barrier is that of this reacted interface", "at electron barriers under 0.31 eV the Fermi level is inside r²SCAN's own conduction band, whose electrons may hold the barrier up", "in its cell the two crystals have mixed, so the interface isn't abrupt: the barrier there is that of the mixed layer found, and not of the contact's own crystal and face, and the interface energy includes the heat of that reaction, as far as this thin cell and short search let it go", "the search could add or remove atoms at the chemical potentials given, as if from a reservoir, and the interface energy includes what that gained; had the two crystals been their only source, with pure elements left over, the same cells would give −0.04 J/m², or less if those elements reacted in turn", "the valence edge is the highest level on the k-mesh, without spin–orbit coupling, so the gap and the hole barrier may be a little over this method's converged values"]}, "run_times": ["structure search with the learned potential PET-MAD (187 atoms): 678 s on 16 vCPUs (AMD EPYC).", "r²SCAN relaxation (187 atoms): 868 s on 16 vCPUs (Intel Xeon).", "r²SCAN single point (187 atoms): 1,025 s on 16 vCPUs (Intel Xeon)."]}